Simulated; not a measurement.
{"formula": "WTe2", "space_group": "Pmn2_1", "property": "the optical frequencies, with the atoms that move in each", "method": {"name": "lattice dynamics at Γ, starting from the crystal as relaxed in vdW-DF2", "program": "VASP 6.6.1", "run_in": "vdW-DF2", "as_run": ["VASP calculated the vibrations at Γ from displacements in vdW-DF2, for the relaxed crystal."], "in_general": "The harmonic frequencies at the zone centre of the primitive cell are calculated in the ground state's own method and magnetic order, for a metal or an insulator. They leave out the longitudinal shift, anharmonicity and the rest of the zone, so they can't show that a crystal is stable. Against 15 or more crystals' measurements, r²SCAN's and HSE06's highest frequency was typically 2 or 3% off, more if soft. Our DFT code gives the force constants, or VASP the forces on displaced atoms, from which our own scripts take them. The scripts impose the crystal's symmetry and the acoustic sum rule, and find the modes."}, "notes": ["VASP calculated the vibrations at Γ from displacements in vdW-DF2, for the relaxed crystal."], "caution": "Some of these results are doubtful; see the notes after them.", "structure": {"cell": {"a": 3.669, "b": 6.49, "c": 15.113}, "sites": [["W", "2a", 0, 0.0725, 0], ["W", "2a", 0, 0.577, 0.485], ["Te", "2a", 0, 0.1749, 0.3929], ["Te", "2a", 0, 0.3302, 0.8512], ["Te", "2a", 0, 0.6704, 0.0921], ["Te", "2a", 0, 0.8346, 0.6338]], "relaxed_in": "vdW-DF2", "starting_structure": "a calculated one from the Materials Project"}, "values": {"lowest_optical_vibration_at_Γ_in_cm⁻¹": 4, "highest_vibration_at_Γ_without_the_longitudinal_shift_in_cm⁻¹": 210}, "notes_on_the_results": {"notes": ["Optical vibrations at Γ in cm⁻¹, each with the element that has the largest share of its kinetic energy: 4 (58% Te), 15 (58% Te), 24 (55% Te), 73 (57% Te), 73 (58% Te), 75 (84% Te), 79 (86% Te), 96 (99% Te), 97 (98% Te), 98 (88% Te), 99 (87% Te), 101 (82% Te), 103 (80% Te), 107 (93% Te), 112 (92% Te), 119 (73% Te), 120 (90% Te), 121 (71% Te), 122 (88% Te), 130 (54% Te), 130 (54% Te), 136 (55% W), 137 (83% Te), 137 (57% W), 139 (80% Te), 144 (70% Te), 145 (72% Te), 182 (80% W), 182 (79% W), 184 (56% W), 185 (58% W), 209 (50% W), 210 (51% Te).", "The lowest frequency is too near zero to tell whether the crystal would distort, since for such a vibration a real one under 20 cm⁻¹ can't be told from an imaginary one.", "Each element's frequency in cm⁻¹, if one of its atoms moved in every primitive cell, all in step, with the other atoms held, as a root mean square over sites and directions: W 134 and Te 115. That leaves out the forces between an atom and its own copies, the nearest 3.7 Å away, so an atom that moved alone could be far faster. The root mean square of all the frequencies at Γ, with the three acoustic ones as zero, is 122 cm⁻¹."], "on_the_method": {"caveats": ["The lowest frequency is too near zero to tell whether the crystal would distort, since for such a vibration a real one under 20 cm⁻¹ can't be told from an imaginary one."]}}, "run_times": {"this_calculation": ["VASP, vdW-DF2 forces in one displaced cell for Γ phonons, 24 runs (12 atoms, 288 k-points): 7.3 to 13 min each on 16 vCPUs, summing to 4.0 h."]}}